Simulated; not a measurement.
{"film": "amorphous In–Ga oxide (In:Ga = 1:1)", "defect": "one H in an oxygen vacancy", "method": "Plane-wave PAW DFT in VASP 6.6.1, with the potentials In_d, Ga_d_GW, Zn, O and H, at 450 eV, in a periodic amorphous cell of about 72 metal atoms, made self-consistent at the one k-point (¼, ¼, ¼). Each run begins with a rough one in PBEsol, which in a charged cell gives a BRMIX warning, as it starts from neutral atoms. Every run is a single point at a structure that r²SCAN relaxed in our DFT code, in a cell that a learned potential had quenched. A defect's structure is a minimum from a search about one site. It needn't be the lowest there, nor its charge the stable one. The cell has one defect for about 100 O, and a uniform background cancels any charge. Its O are matched to the perfect film's by the least movement, which also names any vacant site, and a distance from the defect is from the nearest of that site and its H. r²SCAN and LAK are meta-GGAs, and HSE06 is a screened hybrid. A hyperfine coupling, as ESR or ENDOR sees it, is between the cell's one unpaired electron and a nucleus, with the atoms at rest, scalar relativity and no spin–orbit coupling. It has an isotropic (Fermi contact) part and a dipolar one, and its principal values include both. The core's polarisation is included for O, and left out for the metals. The nuclear g-factors are 5.586 for ¹H, −0.758 for ¹⁷O, 1.231 for ¹¹⁵In, 1.344 for ⁶⁹Ga and 0.350 for ⁶⁷Zn, from PySCF's table. An atom's spin is that within its own sphere, so the atoms' spins add up to less than one, and H's small sphere holds only about 37% of a neutral H atom's. The spread is the share of the atoms over which the spin lies, by the participation ratio of their spins' sizes. The pattern's standard deviation is that in field of all the ESR lines together, resolved splittings included, from the couplings of all the cell's In, Ga and H, taken as those isotopes, over all directions, at a g of 2 and in a much greater field. It isn't one line's width, and where one nucleus gives most of it, ESR may see separate lines. In, Ga and Zn count as bonded to O within 2.65, 2.35 and 2.5 Å, and to H within 2.45, 2.2 and 2.25, and H to O within 1.3.", "film's_making": "The film is modelled by 8 cubic, periodic and stoichiometric cells of 180 atoms, with no surface and no hydrogen of their own. A learned potential cooled each from a melt, at 10 K/ps from 1,900 to 700 K, at no pressure. r²SCAN relaxed the cells to zero pressure, though a cube keeps a shear stress of about 1 GPa, and aged them: it put a vacancy (neutral, and +2) or a proton at each O, or a hydride beside each metal atom, relaxed, undid that and relaxed again, and kept any form that was over 0.04 eV lower with no O–O or metal–metal bond. A wider search can still find lower ones. A sputtered or ALD film isn't made so, and its structure may differ.", "known_errors": "Such a form is almost never the stable one, and many sites have none. Of about 2,100, 99% lay over the mean of the two neighbouring charges in HSE06, and a neutral H atom by 1.7 to 3.2 eV. In eight small radicals in r²SCAN, each element's largest principal values were on average within 3% of those of PySCF with all electrons. In another, whose spin lies in a p orbital of O, r²SCAN's isotropic part there was 50% too large, and HSE06's 4%. At a Zn with spin in its d shell, the core's term that is left out can exceed the isotropic coupling. In six defects' cells in r²SCAN, four k-points moved the largest isotropic coupling by at most 3%, though in three the gap closed, so a larger cell, which wasn't tried, might not hold the electron so. LAK's and HSE06's values are at r²SCAN's structure, and would differ at their own. No second code has repeated a film.", "lab_check": "Against the largest principal values at ten nuclei, of interstitial Zn in ZnSe, H in CaF₂, muonium in MgO and the radicals ZnH, GaO and InO, HSE06's median miss was 5%, with eight within 30%, which passes our bars of 15% and three quarters. r²SCAN's was 5%, and LAK's 6%. But the only Ga and In among them, in GaO and InO, were 46 and 68% too small in HSE06, 30 and 44% in r²SCAN, and 10 and 12% in LAK. We found no measured coupling of a vacancy, or in a film.", "series": "Hyperfine couplings: single H atoms in oxygen vacancies in amorphous In–Ga oxide (In:Ga = 1:1)", "cell": {"name": "cell 3, site 111", "atoms_with_no_defect": "In36 Ga36 O108", "side_Å": 13.2, "film's_density_g/cm³": 6.02}, "charge": "0", "hydrogen_is": "H on metal", "metals_about_the_vacant_site_in_the_perfect_film": "InGa2", "atoms_within_4_Å_of_the_defect_or_described_below,_by_their_numbers_in_this_cell,_xyz_in_Å": "the vacant site: 0.03 -0.33 0.14; H 179: 0.00 0.00 0.00; Ga 54: 0.41 0.33 -1.52; In 13: -1.01 0.52 1.73; O 113: -2.54 0.30 0.25; O 131: 2.18 -0.37 -1.46; O 167: 0.96 2.08 -1.64; Ga 66: 2.20 -1.90 1.05; O 152: -1.18 2.51 0.68; O 173: -0.74 -0.31 -2.82; O 165: -1.31 -1.27 2.60; O 83: 0.83 -3.02 1.56; In 10: 0.86 3.07 0.18; O 94: 0.54 1.09 3.00; O 79: -2.24 -2.58 -0.66; O 164: 2.74 1.83 0.80; Ga 52: -2.76 2.03 -0.36; Ga 44: 3.43 0.82 -0.60; Ga 39: -3.61 -1.14 -0.14; Ga 59: -0.13 -2.72 3.14; In 31: 2.51 -2.29 -2.16; In 28: 5.02 -3.84 3.89; Ga 55: 4.65 -3.86 0.47; In 11: 2.02 -4.73 2.19; O 130: 3.27 -2.07 2.61", "about_this_form": ["In r²SCAN this form's highest filled level lies over the conduction edge or within 0.3 eV of it, so in a larger cell the band may take its electrons."], "electrons": "one more than O²⁻, OH⁻, H⁻ and H₂ need", "spin's_spread": {"r²SCAN": 0.022, "LAK": 0.022, "HSE06": 0.02}, "atom_with_the_most_spin_in_its_sphere": {"r²SCAN": "Ga 66", "LAK": "Ga 66", "HSE06": "Ga 66"}, "nuclei,_which_are_any_H_and_the_atoms_with_the_most_spin_or_contact_density": [{"nucleus": "¹H of atom 179", "neighbours_(and_how_many_O_each_metal_has)": "Ga at 1.61 Å (3 O), In at 2.07 Å (5 O); nearest O at 2.57 and 2.65 Å", "spin_in_s,_p_and_d": {"r²SCAN": "0.006 0.000 0.000", "LAK": "0.006 0.000 0.000", "HSE06": "0.005 0.000 0.000"}, "isotropic_coupling_MHz": {"r²SCAN": 22.8, "LAK": 23.2, "HSE06": 17.9}, "principal_values_MHz": {"r²SCAN": [19.2, 20.5, 28.6], "LAK": [19.6, 21.0, 29.1], "HSE06": [14.0, 15.3, 24.4]}}, {"nucleus": "⁶⁹Ga of atom 66", "neighbours": "O at 1.84, 1.90 and 1.91 Å; nearest metal In at 3.06 Å", "from_the_defect_Å": 2.83, "in_the_perfect_film": "O at 1.81, 1.82, 1.84 and 1.97 Å; nearest metal Ga at 2.84 Å", "moved_from_there_Å": 2.67, "spin_in_s,_p_and_d": {"r²SCAN": "0.177 0.130 -0.004", "LAK": "0.189 0.131 -0.006", "HSE06": "0.186 0.131 0.000"}, "isotropic_coupling_MHz": {"r²SCAN": 3490, "LAK": 3784, "HSE06": 3627}, "principal_values_MHz": {"r²SCAN": [3412, 3414, 3645], "LAK": [3698, 3701, 3952], "HSE06": [3545, 3548, 3789]}}, {"nucleus": "¹⁷O of atom 130", "neighbours_(and_how_many_O_each_metal_has)": "Ga at 1.90 Å (3 O), In at 2.16 Å (6 O), In at 2.20 Å (5 O)", "from_the_defect_Å": 4.43, "in_the_perfect_film": "In at 2.15 Å (5 O), In at 2.20 Å (6 O), In at 2.23 Å (6 O), In at 2.48 Å (6 O)", "moved_from_there_Å": 0.54, "spin_in_s,_p_and_d": {"r²SCAN": "0.007 0.057 0.000", "LAK": "0.007 0.063 0.000", "HSE06": "0.008 0.057 0.000"}, "isotropic_coupling_MHz": {"r²SCAN": -63.6, "LAK": -63.8, "HSE06": -67.0}, "principal_values_MHz": {"r²SCAN": [-51.9, -52.2, -86.7], "LAK": [-52.1, -52.3, -87.0], "HSE06": [-54.7, -55.4, -91.0]}}, {"nucleus": "¹⁷O of atom 83", "neighbours_(and_how_many_O_each_metal_has)": "Ga at 1.84 Å (3 O), Ga at 1.87 Å (5 O), In at 2.18 Å (5 O)", "from_the_defect_Å": 3.15, "in_the_perfect_film": "Ga at 1.82 Å (4 O), Ga at 1.86 Å (5 O), In at 2.16 Å (6 O)", "moved_from_there_Å": 0.11, "spin_in_s,_p_and_d": {"r²SCAN": "0.006 0.051 0.000", "LAK": "0.007 0.056 0.000", "HSE06": "0.007 0.050 0.000"}, "isotropic_coupling_MHz": {"r²SCAN": -56.5, "LAK": -59.6, "HSE06": -57.5}, "principal_values_MHz": {"r²SCAN": [-45.0, -46.0, -78.5], "LAK": [-48.3, -49.1, -81.5], "HSE06": [-45.8, -46.8, -79.7]}}, {"nucleus": "⁶⁹Ga of atom 54", "neighbours": "O at 1.84, 1.84 and 1.91 Å; H at 1.61 Å; nearest metal Ga at 3.20 Å", "from_the_defect_Å": 1.61, "in_the_perfect_film": "O at 1.83, 1.84, 1.84 and 1.89 Å; nearest metal Ga at 3.15 Å", "moved_from_there_Å": 0.07, "spin_in_s,_p_and_d": {"r²SCAN": "0.002 0.007 0.000", "LAK": "0.002 0.007 0.000", "HSE06": "0.002 0.007 0.000"}, "isotropic_coupling_MHz": {"r²SCAN": 34.3, "LAK": 37.3, "HSE06": 31.2}, "principal_values_MHz": {"r²SCAN": [29.1, 29.6, 44.2], "LAK": [31.9, 32.5, 47.6], "HSE06": [26.4, 26.8, 40.4]}}, {"nucleus": "⁶⁹Ga of atom 55", "neighbours": "O at 1.83, 1.86, 1.87 and 1.90 Å; nearest metal In at 3.12 Å", "from_the_defect_Å": 5.82, "in_the_perfect_film": "O at 1.80, 1.85, 1.86 and 1.89 Å; nearest metal In at 3.04 Å", "moved_from_there_Å": 0.18, "spin_in_s,_p_and_d": {"r²SCAN": "0.006 0.003 0.000", "LAK": "0.005 0.003 0.000", "HSE06": "0.005 0.003 0.000"}, "isotropic_coupling_MHz": {"r²SCAN": 115, "LAK": 104, "HSE06": 104}, "principal_values_MHz": {"r²SCAN": [113, 113, 120], "LAK": [102, 102, 109], "HSE06": [101, 102, 108]}}, {"nucleus": "¹¹⁵In of atom 11", "neighbours": "O at 2.06, 2.08, 2.09, 2.13 and 2.18 Å; nearest metal Ga at 3.00 Å", "from_the_defect_Å": 5.25, "in_the_perfect_film": "O at 2.10, 2.11, 2.12, 2.16, 2.25 and 2.48 Å; nearest metal Ga at 3.01 Å", "moved_from_there_Å": 0.27, "spin_in_s,_p_and_d": {"r²SCAN": "0.003 0.001 0.001", "LAK": "0.003 0.001 0.001", "HSE06": "0.003 0.001 0.001"}, "isotropic_coupling_MHz": {"r²SCAN": 100, "LAK": 80, "HSE06": 84}, "principal_values_MHz": {"r²SCAN": [99, 99, 103], "LAK": [78, 78, 83], "HSE06": [82, 83, 87]}}, {"nucleus": "¹¹⁵In of atom 28", "neighbours": "O at 2.14, 2.14, 2.15, 2.15 and 2.19 Å; nearest metal Ga at 3.02 Å", "from_the_defect_Å": 7.16, "in_the_perfect_film": "O at 2.17, 2.18, 2.20, 2.23, 2.23 and 2.24 Å; nearest metal Ga at 3.06 Å", "moved_from_there_Å": 0.09, "spin_in_s,_p_and_d": {"r²SCAN": "0.003 0.001 0.000", "LAK": "0.003 0.001 0.000", "HSE06": "0.003 0.001 0.000"}, "isotropic_coupling_MHz": {"r²SCAN": 109, "LAK": 77, "HSE06": 80}, "principal_values_MHz": {"r²SCAN": [107, 107, 112], "LAK": [76, 76, 80], "HSE06": [78, 78, 83]}}], "ESR_pattern's_standard_deviation_mT": {"whole": {"r²SCAN": 141.0, "LAK": 151.9, "HSE06": 145.8}, "without_the_nucleus_that_adds_most": {"r²SCAN": 20.6, "LAK": 15.1, "HSE06": 15.9}}, "run_times": ["r²SCAN single point with spin, and hyperfine couplings, in VASP (180 atoms): 1,405 s on 16 vCPUs (AMD EPYC).", "LAK single point with spin, and hyperfine couplings, in VASP (180 atoms): 1,929 s on 16 vCPUs (AMD EPYC).", "HSE06 single point with spin, and hyperfine couplings, in VASP (180 atoms): 3,095 s on 32 vCPUs (Intel Xeon)."]}